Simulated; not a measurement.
{"defect": "interstitial O", "place": "0.3 Å into the amorphous SiO₂ from interface 2, 4H-SiC(11-20) under SiO₂", "stack": "SiO₂ on 4H-SiC(11-20)", "series": ["interstitial O in a stack of SiO₂ on 4H-SiC(11-20), by its depth at interface 2, 4H-SiC(11-20) under SiO₂"], "model": "The clean cell has 247 atoms and is 10.7 × 10.1 Å in the plane. It repeats 15 Å of 4H-SiC and 11 Å of amorphous SiO₂, with no vacuum. In the plane the 4H-SiC has r²SCAN's lattice constant (a = 3.078 Å). The film is one small, fully bonded network of about 2.2 g/cm³, which stands in for the glass. Interface 1 has seven Si–O, four C–Si and three C–O bonds to the film. Interface 2 has seven Si–O, five C–Si and two C–O bonds to the film. The cell is one of 48 networks that were annealed by switching bonds under a model of springs, with four H atoms on chosen sorts of site. The learned potential PET-MAD relaxed the lowest, and r²SCAN chose among eight for a low energy, a clean gap, a small field in the channel and a usual density. The cell was aged until 47 anneals and pushes with PET-MAD proposed nothing that r²SCAN put 0.01 eV lower. r²SCAN then relaxed its atoms and its period. A real interface has many local structures, and this is only one.", "method": "Plane-wave PAW DFT in our DFT code, with waves that fade out about a cutoff of 510 eV and end at 561, the one k-point (¼, ¼, ¼) and 0.01 eV of Gaussian smearing. The meta-GGA r²SCAN and the screened hybrid HSE06 each relaxed all the atoms, at a fixed lattice. The learned potential PET-MAD, which knows no charge, relaxed 112 starts near this site and proposed 22 forms. Rough neutral single points, and then the relaxed states' orbitals, suggested which charges could be stable with the Fermi level between about -1.6 and 4.7 eV on HSE06's scale below. No charge past ±4 was tried, nor past ±2 in a cell that differs from the clean one only by an O atom or an added H. r²SCAN relaxed the likeliest forms, and some that were built by rule, with the charge +2, +1, 0, −1 or −2. In each charge that it held, it also relaxed any new form among the lowest two that another learned potential found from those forms and 32 or more distortions. That search had two rounds, whose starts and forms are counted together, repeats included. The second had more and other distortions, and handed up to twice as many forms to r²SCAN. Where the added atom had taken a like atom's site, the atoms were numbered anew so that the interstitial comes last, if that centred the model of the images better or let a lower form at the same place count. HSE06 relaxed the lowest of them and further starts, with the charge +2, +1, 0, −1 or −2. Each charge's lowest state was then solved again, in every functional, with a free spin and a search for lower electronic states. A charge counts only if it stays at the defect. Its periodic images are removed by this study's own solution of Komsa and Pasquarello's model, with a Gaussian charge and a fitted dipole between layers of calculated permittivity, lined up at the far atoms. As a check, HSE06 relaxed each state again in a cell of twice the area, without that search. A layer's band edges are calculated apart, in the same functional on a k-mesh, and lined up by the potential at its inner atoms. They are the bulk material's, and lack a thin layer's confinement, though a monolayer's are those of the lone sheet. A crystal's have r²SCAN's shift from spin–orbit coupling, which nothing else has, and a glass's lie in the tails of its bands. No energy has vibrations or temperature.", "known_errors": "Against 10 measured levels of dangling bonds at Si and SiC under SiO₂, HSE06 was 0.58 eV off on average (28% of the gap). That failed our check, as it did no better between like cases than predicting no change. On Si its +1/0 levels were on average 0.31 eV too low (28%), and its 0/−1 levels 0.13 eV too high (12%). On SiC those of a C adatom over a second-layer C, which may not be the measured centre, were 2.01 eV too high (62%). On the hollow site, which was tried afterwards, its +1/0 level was 0.43 eV too low (13%), and its 0/−1 level 0.92 eV too high (28%). Against 46 measured levels of main-group defects in bulk crystals, placed in the middle of such stacks' channels, HSE06 gave a value for 43, and was 0.13 eV off on average (7% of the gap). That missed our marks, but beat predicting no change between like cases. Against 24 measured levels of transition metals placed likewise, HSE06 was 0.18 eV off on average (13% of the gap). That passed our check. Against 9 measured levels in insulators, which are less surely assigned, HSE06 gave a value for 7, and was 0.54 eV off on average (8% of the insulator's calculated gap), mostly too low. That missed our marks, but beat predicting no change between like cases. Against 36 measured valence offsets at insulators, HSE06 was 0.73 eV off on average (36% of their size), mostly too low. That missed our marks, but beat predicting no change between like cases. HSE06's isotropic hyperfine couplings were a median of 22% from 9 measured ones. That missed our marks, but beat predicting no change between like cases. A 4×4 k-mesh moved r²SCAN's formation energies of seven defects by up to 0.03 eV (about 1%) in a stack on Si that is 12 Å wide, and a Si vacancy's by 0.18 eV (about 5%) in one of 11 Å. The search for forms had one round unless the method says two, and it can miss a lower one, above all in a glass. After one round, a harder search put some charge over 0.1 eV lower in r²SCAN in 18 of 70 random defects, by 0.55 eV on average (19% of those formation energies) and up to 1.3. After two, a third round did so in 8 of 50 others, by 0.47 eV on average (23% of those formation energies) and up to 1.0. A state with fewer than two unpaired electrons had our DFT code's light search for lower electronic states, and its standard one lowered none of 180 such states. In 139 defects, VASP's r²SCAN levels on the same structures differed by 0.02 eV on average (0.8% of the first layer's HSE06 gap).", "notes": ["In HSE06 these atoms have left their sites in the clean stack, by up to 3.0 Å: in charge +2 and +1, C6 and O199; in charge −1 and −2, O199. The energies and levels of such a charge include that rearrangement.", "In HSE06's charge −1 and −2 one of the interface's own C–O bonds has broken (C6–O199), which takes up to two electrons. A level that breaks it may be the stack's own, and not the defect's.", "In HSE06's charge +2 and +1 the added atom has displaced one of the stack's own, which leaves O199 as the interstitial. ", "The defect may have further levels in its own layer's wider gap, since a charge whose orbital lies in the bands of 4H-SiC can't be kept on it here.", "In charge +2 it lies 2.7 Å into the amorphous SiO₂ from interface 2, 4H-SiC(11-20) under SiO₂.", "In charge +1 it lies 2.6 Å into the amorphous SiO₂ from interface 2, 4H-SiC(11-20) under SiO₂."], "conventions": "Edges, levels and orbitals count from each functional's own valence edge of 4H-SiC, where that layer comes nearest to the defect. A formation energy has the Fermi level there, and exchanges atoms with O₂ molecules. Atoms keep their numbers in the clean stack. The near atoms' places count from the defect's centre, with z across the layers. Each is at its periodic image nearest that, so a bond may cross the cell's edge. An IAO charge is an atom's charge in our DFT code's intrinsic atomic orbitals. A distortion includes any shift of whole layers against each other, which so small a cell can exaggerate.", "band_edges_eV": {"HSE06": {"4H-SiC": {"valence": 0.0, "conduction": 3.13}, "amorphous SiO₂": {"valence": -2.11, "conduction": 5.36}}, "HISS": {"4H-SiC": {"valence": 0.0, "conduction": 3.67}, "amorphous SiO₂": {"valence": -2.43, "conduction": 6.11}}, "TASK": {"4H-SiC": {"valence": 0.0, "conduction": 2.96}, "amorphous SiO₂": {"valence": -1.93, "conduction": 6.57}}, "r²SCAN": {"4H-SiC": {"valence": 0.0, "conduction": 2.6}, "amorphous SiO₂": {"valence": -1.69, "conduction": 4.67}}, "G₀W₀ from HSE06, in the bulk crystal, on HSE06's scale, with no like correction to the defect's levels": {"known_error": "G₀W₀'s edges aren't shown to be better than the hybrids'. It has no vertex terms or vibrations, its gap of Si is 1.41 eV, or 26% over the 1.12 measured at room temperature, and a start from r²SCAN made seven crystals' gaps 6 to 15% narrower.", "4H-SiC": {"valence": -0.68, "conduction": 3.01}}}, "lowest held charges as the Fermi level rises through the gap of 4H-SiC": {"HSE06": ["+2", "+1", "0", "−2"], "HISS": ["+2", "0", "−2"], "TASK": ["+2", "+1", "−2"]}, "charge_transition_levels": [{"charges": "+2/+1", "eV": {"HSE06": 1.66, "HISS": 1.97, "TASK": 1.31, "r²SCAN": 1.14}, "against 4H-SiC": {"in the gap": ["HSE06", "HISS", "TASK", "r²SCAN"]}, "in_HSE06": {"both_charges_can_be_the_lowest": true, "mass_weighted_distortion_angstrom_root_u": 2.5, "from the edges of 4H-SiC, eV": {"over_valence": 1.66, "under_conduction": 1.48}, "from the edges of amorphous SiO₂, eV": {"over_valence": 3.77, "under_conduction": 3.7}, "eV in a cell of twice the area": 1.62}}, {"charges": "+1/0", "eV": {"HSE06": 1.79, "HISS": 1.89, "TASK": 2.69, "r²SCAN": 1.65}, "against 4H-SiC": {"in the gap": ["HSE06", "HISS", "TASK", "r²SCAN"]}, "in_HSE06": {"both_charges_can_be_the_lowest": true, "mass_weighted_distortion_angstrom_root_u": 18.9, "note": "The two charges differ in their bonds, so the distortion and any relaxation energy include that rebonding, which may have a barrier.", "from the edges of 4H-SiC, eV": {"over_valence": 1.79, "under_conduction": 1.35}, "from the edges of amorphous SiO₂, eV": {"over_valence": 3.9, "under_conduction": 3.57}, "eV in a cell of twice the area": 1.82}}, {"charges": "0/−1", "eV": {"HSE06": 3.01, "HISS": 3.32, "r²SCAN": 2.31}, "against 4H-SiC": {"in the gap": ["HSE06", "HISS", "TASK", "r²SCAN"]}, "in_HSE06": {"both_charges_can_be_the_lowest": false, "mass_weighted_distortion_angstrom_root_u": 9.9, "note": "The two charges differ in their bonds, so the distortion and any relaxation energy include that rebonding, which may have a barrier.", "from the edges of 4H-SiC, eV": {"over_valence": 3.01, "under_conduction": 0.13}, "from the edges of amorphous SiO₂, eV": {"over_valence": 5.12, "under_conduction": 2.35}, "at the fixed atoms of charge −1": {"vertical_level_eV": 0.13, "relaxation_energy_eV": 2.88}, "eV in a cell of twice the area": 3.06}}, {"charges": "0/−2", "eV": {"HSE06": 2.63, "HISS": 3.07, "TASK": 2.12, "r²SCAN": 2.1}, "against 4H-SiC": {"in the gap": ["HSE06", "HISS", "TASK", "r²SCAN"]}, "in_HSE06": {"both_charges_can_be_the_lowest": true, "mass_weighted_distortion_angstrom_root_u": 9.9, "note": "The two charges differ in their bonds, so the distortion and any relaxation energy include that rebonding, which may have a barrier.", "from the edges of 4H-SiC, eV": {"over_valence": 2.63, "under_conduction": 0.51}, "from the edges of amorphous SiO₂, eV": {"over_valence": 4.74, "under_conduction": 2.73}, "eV in a cell of twice the area": 2.65}}, {"charges": "−1/−2", "eV": {"HSE06": 2.25, "HISS": 2.82, "r²SCAN": 1.89}, "against 4H-SiC": {"in the gap": ["HSE06", "HISS", "TASK", "r²SCAN"]}, "in_HSE06": {"both_charges_can_be_the_lowest": false, "mass_weighted_distortion_angstrom_root_u": 6.1, "that without the shift of the whole 4H-SiC against the rest": 5.2, "from the edges of 4H-SiC, eV": {"over_valence": 2.25, "under_conduction": 0.88}, "from the edges of amorphous SiO₂, eV": {"over_valence": 4.36, "under_conduction": 3.11}, "at the fixed atoms of charge −1": {"vertical_level_eV": 3.04, "relaxation_energy_eV": 0.79}, "at the fixed atoms of charge −2": {"vertical_level_eV": 0.93, "relaxation_energy_eV": 1.32}, "eV in a cell of twice the area": 2.24}}], "U = E(q+1) + E(q−1) − 2E(q), in eV, by q": {"+1": {"HSE06": 0.13, "HISS": -0.08, "TASK": 1.38, "r²SCAN": 0.5}, "0": {"HSE06": 1.22, "HISS": 1.43, "r²SCAN": 0.67}, "−1": {"HISS": -0.5}}, "charge_states": [{"charge": "+2", "formation_energy_eV": {"HSE06": -4.5, "HISS": -5.18, "r²SCAN": -3.91}, "in_HSE06": {"net_spin_moment_mu_B": 0, "atoms": [{"atom": "O248", "bonds_angstrom": {"Si5": 1.792, "Si19": 1.835, "Si7": 1.845}, "bond_angles_degrees": [114.0, 114.7, 118.2], "iao_charge": -0.8}, {"atom": "Si5", "bonds_angstrom": {"O202": 1.627, "C18": 1.783, "O248": 1.792, "C12": 1.82}, "bond_angles_degrees": [106.1, 107.6, 108.0, 109.0, 110.6, 115.2], "iao_charge": 1.42, "iao_charge_in_the_clean_stack": 1.29}, {"atom": "C6", "bonds_angstrom": {"O199": 1.113, "Si175": 2.049}, "bond_angles_degrees": [160.3], "iao_charge": 0.32, "iao_charge_in_the_clean_stack": -0.63}, {"atom": "Si7", "bonds_angstrom": {"O228": 1.623, "O248": 1.845, "C26": 1.848, "C8": 1.874}, "bond_angles_degrees": [98.6, 100.7, 110.1, 112.6, 113.6, 118.7], "iao_charge": 1.42, "iao_charge_in_the_clean_stack": 1.29}, {"atom": "Si19", "bonds_angstrom": {"C38": 1.834, "O248": 1.835, "C32": 1.849, "C20": 1.851}, "bond_angles_degrees": [99.3, 108.7, 110.6, 110.9, 113.5, 113.6], "iao_charge": 1.22, "iao_charge_in_the_clean_stack": 1.03}, {"atom": "Si175", "bonds_angstrom": {"O234": 1.584, "O235": 1.598, "C12": 1.824, "C6": 2.049}, "bond_angles_degrees": [82.4, 94.3, 113.5, 114.4, 119.2, 122.9], "iao_charge": 1.55, "iao_charge_in_the_clean_stack": 1.66}, {"atom": "O199", "bonds_angstrom": {"C6": 1.113}, "iao_charge": -0.07, "iao_charge_in_the_clean_stack": -0.65}], "new_bonds_angstrom": {"Si5–O248": 1.79, "C6–Si175": 2.05, "Si7–O248": 1.84, "Si19–O248": 1.84}, "broken_bonds_angstrom": {"Si5–C6": 3.05, "C6–Si7": 3.75, "C6–Si19": 4.49, "Si175–O199": 3.12}, "largest_move_of_a_host_atom_angstrom": {"within 5 Å": 2.78}, "near_atoms_angstrom": {"Si175": [0.2, 0.58, -0.54], "C12": [0.65, -0.27, 1.01], "O234": [-0.09, -0.18, -1.9], "O235": [2.03, -0.31], "O239": [-0.48, -2.43, -0.14], "O226": [-2.38, -0.7], "Si11": [0.53, -2.2, 1.09], "Si31": [-0.38, 0.25, 2.54], "Si5": [2.39, 0.22, 1.2], "C6": [1.81, 1.29, -1.6], "Si180": [-2.09, -2.33, -0.33], "Si15": [-1.21, 2.76, 0.97], "O202": [3.17, -0.18, -0.17], "Si13": [-3.07, 0.1, 0.95], "C32": [-0.34, 2.13, 2.5], "O248": [2.43, 2.01, 1.29], "O199": [2.44, 1.59, -2.47], "Si19": [1.4, 2.74, 2.62], "C18": [3.22, -0.45, 2.62], "O228": [4.56, 1.9, -0.33], "Si7": [4.1, 2.74, 0.98], "C38": [2.3, 2.08, 4.08], "C20": [1.39, 4.58, 2.53], "C26": [4.96, 2.09, 2.48], "C8": [4.06, 4.61, 0.89]}}, "change of HSE06's formation energy in a cell of twice the area, eV": -0.01}, {"charge": "+1", "formation_energy_eV": {"HSE06": -2.84, "HISS": -3.21, "r²SCAN": -2.76}, "in_HSE06": {"atoms": [{"atom": "O248", "bonds_angstrom": {"Si5": 1.815, "Si19": 1.819, "Si7": 1.826}, "bond_angles_degrees": [114.0, 115.0, 119.1], "iao_charge": -0.8}, {"atom": "C6", "bonds_angstrom": {"O199": 1.154, "Si175": 1.925}, "bond_angles_degrees": [147.2], "iao_charge": 0.06, "iao_charge_in_the_clean_stack": -0.63}, {"atom": "Si5", "bonds_angstrom": {"O202": 1.618, "C18": 1.802, "C12": 1.804, "O248": 1.815}, "bond_angles_degrees": [106.6, 107.5, 108.4, 108.4, 110.3, 115.4], "iao_charge": 1.41, "iao_charge_in_the_clean_stack": 1.29}, {"atom": "Si7", "bonds_angstrom": {"O228": 1.616, "O248": 1.826, "C26": 1.853, "C8": 1.88}, "bond_angles_degrees": [98.8, 102.0, 109.0, 112.4, 113.1, 119.1], "iao_charge": 1.43, "iao_charge_in_the_clean_stack": 1.29}, {"atom": "Si19", "bonds_angstrom": {"O248": 1.819, "C38": 1.841, "C32": 1.848, "C20": 1.855}, "bond_angles_degrees": [99.4, 108.5, 111.2, 111.6, 112.9, 113.1], "iao_charge": 1.23, "iao_charge_in_the_clean_stack": 1.03}, {"atom": "Si175", "bonds_angstrom": {"O234": 1.606, "O235": 1.623, "C12": 1.918, "C6": 1.925}, "bond_angles_degrees": [90.1, 97.2, 107.3, 112.1, 117.6, 132.3], "iao_charge": 1.4, "iao_charge_in_the_clean_stack": 1.66}, {"atom": "O199", "bonds_angstrom": {"C6": 1.154}, "iao_charge": -0.24, "iao_charge_in_the_clean_stack": -0.65}], "new_bonds_angstrom": {"Si5–O248": 1.82, "C6–Si175": 1.92, "Si7–O248": 1.83, "Si19–O248": 1.82}, "broken_bonds_angstrom": {"Si5–C6": 3.37, "C6–Si7": 3.93, "C6–Si19": 4.64, "Si175–O199": 2.96}, "largest_move_of_a_host_atom_angstrom": {"within 5 Å": 3.0}, "hirshfeld_spins": {"C6": 0.39, "O199": 0.2, "Si175": 0.2}, "hyperfine_couplings_MHz": [{"atom": "Si175", "isotope": "Si-29", "isotropic": -304.5, "principal_values": [-352.9, -281.8, -278.6]}, {"atom": "C6", "isotope": "C-13", "isotropic": 186.0, "principal_values": [146.3, 151.8, 259.7]}, {"atom": "O199", "isotope": "O-17", "isotropic": -25.4, "principal_values": [-105.3, 12.4, 16.7]}, {"atom": "C12", "isotope": "C-13", "isotropic": 60.4, "principal_values": [56.5, 57.1, 67.6]}], "localised_orbitals": [{"eV": 1.04, "spin": "up", "share_on_the_near_atoms": 0.68, "largest_shares": {"C6": 0.4, "O199": 0.21, "Si175": 0.17}}], "included_correction_for_periodic_images_eV": 0.11, "near_atoms_angstrom": {"Si175": [0.4, 0.71, -0.64], "C12": [0.64, -0.26], "O234": [-0.14, -0.23, -1.83], "O235": [-0.45, 2.05, -0.29], "Si11": [0.52, -2.17, 1.08], "O239": [-2.46, -0.13], "Si31": [-0.37, 0.25, 2.51], "O226": [-2.46, -0.73, -0.38], "Si5": [2.37, 0.21, 1.17], "C6": [1.65, 1.53, -1.86], "Si15": [-1.21, 2.75, 0.97], "Si180": [-2.1, -0.33], "Si13": [-3.07, 0.09, 0.94], "O202": [3.2, -0.24, -0.15], "C32": [-0.35, 2.13, 2.51], "O248": [2.43, 2.02, 1.3], "O199": [2.7, 1.49], "Si19": [1.4, 2.73, 2.61], "C18": [3.21, -0.44, 2.62], "O228": [4.58, 1.89, -0.3], "Si7": [4.09, 2.73, 0.99], "C38": [2.3, 2.08, 4.09], "C20": [1.39, 4.58, 2.53], "C26": [4.96, 2.09, 2.49], "C8": [4.06, 4.61, 0.89]}}, "change of HSE06's formation energy in a cell of twice the area, eV": -0.04, "higher_forms_without_the_electronic_search": {"r²SCAN": [{"eV_higher": 1.03, "new_bonds_angstrom": {"Si5–O199": 1.66, "C6–Si175": 2.02, "C6–O248": 1.12, "Si19–O199": 1.69}, "broken_bonds_angstrom": {"Si5–C6": 2.97, "C6–Si7": 4.1, "C6–Si19": 4.36, "C6–O199": 2.93, "Si175–O199": 3.0}}, {"eV_higher": 1.66, "new_bonds_angstrom": {"C6–O248": 1.31, "Si19–O248": 1.63}, "broken_bonds_angstrom": {"C6–Si19": 2.8}}]}}, {"charge": "0", "formation_energy_eV": {"HSE06": -1.05, "HISS": -1.33, "r²SCAN": -1.12}, "in_HSE06": {"net_spin_moment_mu_B": 0, "atoms": [{"atom": "O248", "bonds_angstrom": {"C12": 1.422, "Si175": 1.605}, "bond_angles_degrees": [123.8], "iao_charge": -0.67}, {"atom": "C12", "bonds_angstrom": {"O248": 1.422, "Si5": 1.843, "Si31": 1.864, "Si11": 1.87}, "bond_angles_degrees": [105.2, 105.5, 107.3, 109.9, 112.4, 115.8], "iao_charge": -0.63, "iao_charge_in_the_clean_stack": -1.16}, {"atom": "Si175", "bonds_angstrom": {"O234": 1.598, "O248": 1.605, "O235": 1.608, "O199": 1.609}, "bond_angles_degrees": [103.6, 104.8, 105.5, 113.5, 113.9, 115.3], "iao_charge": 1.8, "iao_charge_in_the_clean_stack": 1.66}], "new_bonds_angstrom": {"C12–O248": 1.42, "Si175–O248": 1.6}, "broken_bonds_angstrom": {"C12–Si175": 2.67}, "largest_move_of_a_host_atom_angstrom": {"within 5 Å": 0.8, "beyond": 0.26}, "included_correction_for_periodic_images_eV": 0.0, "near_atoms_angstrom": {"O248": [0.0, 0.0, 0.0], "C12": [0.65, -0.44, 1.18], "Si175": [0.45, 1.28, -0.85], "O234": [0.41, 0.77, -2.36], "O239": [-0.52, -2.49, -0.06], "O235": [-0.64, 2.41, -0.51], "Si31": [-0.39, 0.21, 2.59], "Si11": [-2.3], "O226": [-2.53, -0.75, -0.41], "Si5": [2.41, 0.12, 1.17], "O199": [1.86, 1.9, -0.38], "Si180": [-2.12, -2.32, -0.29], "C6": [2.32, 1.97, 1.02], "Si13": [-3.08, 0.08, 0.93], "Si15": [-1.29, 2.8, 0.94], "O202": [3.24, -0.39, -0.16], "C32": [-0.42, 2.1, 2.47]}}, "change of HSE06's formation energy in a cell of twice the area, eV": -0.01, "higher_forms_without_the_electronic_search": {"r²SCAN": [{"eV_higher": 0.21, "net_spin_moment_mu_B": 0, "new_bonds_angstrom": {"C6–O248": 1.37, "Si19–O248": 1.59}, "broken_bonds_angstrom": {"C6–Si19": 2.79}}, {"eV_higher": 0.49, "net_spin_moment_mu_B": 0, "new_bonds_angstrom": {"C6–Si175": 2.12, "C6–O248": 1.15, "Si7–O199": 1.76, "Si19–O199": 1.75}, "broken_bonds_angstrom": {"Si5–C6": 3.43, "C6–Si7": 4.04, "C6–Si19": 4.9, "C6–O199": 3.59, "Si175–O199": 2.99}}, {"eV_higher": 0.56, "net_spin_moment_mu_B": 0, "new_bonds_angstrom": {"Si15–O248": 1.59, "C16–O248": 1.42}, "broken_bonds_angstrom": {"Si15–C16": 2.74}}, {"eV_higher": 2.07, "net_spin_moment_mu_B": 0, "new_bonds_angstrom": {"C12–O248": 1.45, "Si175–O248": 1.64, "Si186–O199": 1.79}, "broken_bonds_angstrom": {"C6–O199": 2.82, "C12–Si175": 2.91}}, {"eV_higher": 2.53, "net_spin_moment_mu_B": 0, "new_bonds_angstrom": {"C6–O248": 1.47, "O199–O248": 1.47}, "broken_bonds_angstrom": {"C6–O199": 2.44}}]}}, {"charge": "−1", "in_HSE06": {"atoms": [{"atom": "O248", "bonds_angstrom": {"C12": 1.433, "Si175": 1.645}, "bond_angles_degrees": [142.0], "iao_charge": -0.64}, {"atom": "C6", "bonds_angstrom": {"Si19": 1.815, "Si7": 1.821, "Si5": 1.83}, "bond_angles_degrees": [111.0, 116.7, 119.0], "iao_charge": -0.88, "iao_charge_in_the_clean_stack": -0.63}, {"atom": "O199", "bonds_angstrom": {"Si175": 1.605, "Si186": 1.745}, "bond_angles_degrees": [130.7], "iao_charge": -0.9, "iao_charge_in_the_clean_stack": -0.65}, {"atom": "C12", "bonds_angstrom": {"O248": 1.433, "Si5": 1.812, "Si31": 1.872, "Si11": 1.885}, "bond_angles_degrees": [89.7, 106.7, 109.3, 112.5, 114.7, 123.3], "iao_charge": -0.64, "iao_charge_in_the_clean_stack": -1.16}, {"atom": "Si175", "bonds_angstrom": {"O199": 1.605, "O234": 1.61, "O235": 1.621, "O248": 1.645}, "bond_angles_degrees": [93.3, 100.8, 106.2, 106.5, 115.2, 135.0], "iao_charge": 1.78, "iao_charge_in_the_clean_stack": 1.66}], "new_bonds_angstrom": {"C12–O248": 1.43, "Si175–O248": 1.65, "Si186–O199": 1.75}, "broken_bonds_angstrom": {"C6–O199": 2.88, "C12–Si175": 2.91}, "largest_move_of_a_host_atom_angstrom": {"within 5 Å": 1.38, "beyond": 0.6}, "hirshfeld_spins": {"C6": 0.57}, "hyperfine_couplings_MHz": [{"atom": "C6", "isotope": "C-13", "isotropic": 102.7, "principal_values": [37.6, 37.6, 232.8]}, {"atom": "Si19", "isotope": "Si-29", "isotropic": 34.9, "principal_values": [33.7, 34.2, 36.7]}, {"atom": "Si7", "isotope": "Si-29", "isotropic": 32.8, "principal_values": [31.9, 32.5, 34.1]}, {"atom": "C38", "isotope": "C-13", "isotropic": 23.7, "principal_values": [19.1, 19.4, 32.7]}], "localised_orbitals": [{"eV": 2.96, "spin": "down", "filling": 0.0, "share_on_the_near_atoms": 0.66, "largest_shares": {"C6": 0.52}}], "included_correction_for_periodic_images_eV": 0.14, "near_atoms_angstrom": {"O248": [0.58, 0.08, -0.23], "C12": [0.68, -0.4, 1.12], "Si175": [0.61, 1.47, -1.12], "O235": [-0.63, 2.27, -0.46], "O226": [-2.39, -0.79], "Si31": [-0.39, 0.23, 2.52], "O239": [-0.42, -2.54, -0.15], "Si11": [0.54, -2.28, 1.12], "O234": [0.28, 0.7, -2.49], "Si5": [2.4, 0.17, 1.18], "Si180": [-2.03, -2.4, -0.33], "Si15": [-1.27, 2.75, 0.95], "Si13": [-3.06, 0.03, 0.94], "O202": [3.23, -0.33, -0.15], "C32": [-0.41, 2.11, 2.5], "C6": [2.38, 1.28], "O199": [1.72, 2.56, -1.47], "Si19": [1.36, 2.73, 2.59], "Si186": [1.61, 4.3, -1.61], "Si7": [4.04, 2.68, 0.97]}}, "change of HSE06's formation energy in a cell of twice the area, eV": 0.04, "higher_forms_without_the_electronic_search": {"HSE06": [{"eV_higher": 1.09, "new_bonds_angstrom": {"Si175–O248": 1.6}, "broken_bonds_angstrom": {"C12–Si175": 2.79}}], "r²SCAN": [{"eV_higher": 1.16, "new_bonds_angstrom": {"Si31–O248": 1.98, "Si175–O248": 1.61}, "broken_bonds_angstrom": {"C12–Si175": 2.79}}, {"eV_higher": 1.44, "new_bonds_angstrom": {"Si13–O235": 1.66, "Si15–O248": 1.62, "Si175–O248": 1.67}, "broken_bonds_angstrom": {"Si15–O235": 2.81}}]}}, {"charge": "−2", "formation_energy_eV": {"HSE06": 4.21, "HISS": 4.81, "r²SCAN": 3.08}, "in_HSE06": {"net_spin_moment_mu_B": 0, "atoms": [{"atom": "O248", "bonds_angstrom": {"C12": 1.419, "Si175": 1.732}, "bond_angles_degrees": [129.5], "iao_charge": -0.64}, {"atom": "C6", "bonds_angstrom": {"Si5": 1.802, "Si19": 1.824, "Si7": 1.835}, "bond_angles_degrees": [106.2, 109.4, 111.3], "iao_charge": -1.15, "iao_charge_in_the_clean_stack": -0.63}, {"atom": "O199", "bonds_angstrom": {"Si175": 1.644, "Si186": 1.674}, "bond_angles_degrees": [131.7], "iao_charge": -0.93, "iao_charge_in_the_clean_stack": -0.65}, {"atom": "C12", "bonds_angstrom": {"O248": 1.419, "Si5": 1.821, "Si31": 1.857, "Si11": 1.865}, "bond_angles_degrees": [91.9, 107.8, 109.4, 112.9, 114.6, 119.7], "iao_charge": -0.64, "iao_charge_in_the_clean_stack": -1.16}, {"atom": "Si175", "bonds_angstrom": {"O199": 1.644, "O235": 1.65, "O234": 1.7, "O248": 1.732}, "bond_angles_degrees": [82.8, 93.8, 95.7, 104.5, 105.2, 158.9], "iao_charge": 1.66, "iao_charge_in_the_clean_stack": 1.66}], "new_bonds_angstrom": {"C12–O248": 1.42, "Si175–O248": 1.73, "Si186–O199": 1.67}, "broken_bonds_angstrom": {"C6–O199": 2.75, "C12–Si175": 2.85}, "largest_move_of_a_host_atom_angstrom": {"within 5 Å": 1.58, "beyond": 0.53}, "localised_orbitals": [{"eV": 0.78, "spin": "both", "share_on_the_near_atoms": 0.71, "largest_shares": {"O248": 0.31, "C12": 0.19, "Si31": 0.06}}, {"eV": 1.25, "spin": "both", "share_on_the_near_atoms": 0.73, "largest_shares": {"O199": 0.14, "O248": 0.09}}], "included_correction_for_periodic_images_eV": 0.53, "near_atoms_angstrom": {"O248": [0.44, 0.05, -0.17], "C12": [0.64, -0.44, 1.15], "Si175": [0.86, 1.59, -0.85], "O235": [-0.53, 2.35, -0.41], "O234": [0.48, 0.82, -2.31], "Si31": [0.2, 2.53], "O226": [-2.44, -0.82, -0.37], "Si11": [0.51, -2.3, 1.14], "O239": [-0.45, -2.58, -0.12], "Si5": [2.36, 0.16, 1.18], "C6": [2.17, 1.95, 1.03], "Si15": [-1.28, 2.74, 0.96], "Si180": [-2.06, -2.42, -0.32], "Si13": [-3.09, 0.01, 0.93], "O202": [3.21, -0.37, -0.14], "C32": [-0.46, 2.08, 2.52], "O199": [1.78, 2.75, -1.57], "Si19": [1.34, 2.65, 2.49], "Si7": [3.88, 2.62, 0.92], "Si186": [1.59, 4.41, -1.69]}}, "change of HSE06's formation energy in a cell of twice the area, eV": 0.03, "higher_forms_without_the_electronic_search": {"r²SCAN": [{"eV_higher": 0.84, "net_spin_moment_mu_B": 0, "new_bonds_angstrom": {"Si13–O248": 1.66, "Si175–O248": 1.67}}, {"eV_higher": 2.97, "net_spin_moment_mu_B": 0, "new_bonds_angstrom": {"Si5–O248": 1.69, "C6–Si175": 2.04, "Si7–O248": 1.66}, "broken_bonds_angstrom": {"Si5–C6": 3.54, "C6–Si7": 4.12, "C6–Si19": 5.5, "Si175–O199": 2.97}}]}}], "to_add_to_HSE06's_formation_energies_eV": {"with O from amorphous SiO₂ that is in equilibrium with the element Si": 4.29}, "agreement_of_the_functionals": {"formation_energies_of_one_sign": "5 of 5"}, "run_times": ["r²SCAN relaxation in our DFT code, 29 runs (247 to 248 atoms): 31 to 834 s each on 16 vCPUs (AMD EPYC, AMD EPYC 9755, Intel Xeon, Intel Xeon 6975P-C).", "search of the defect's forms with the learned potential PET-MAD, 2 runs (248 atoms): 446 to 691 s each on 16 vCPUs (AMD EPYC).", "r²SCAN single point with a search for lower states in our DFT code, 9 runs (247 to 248 atoms): 78 to 219 s each on 16 vCPUs (AMD EPYC, Intel Xeon, Intel Xeon 6975P-C).", "r²SCAN rough single points on the proposed forms in our DFT code, 6 runs (248 atoms): 45 to 377 s each on 16 vCPUs (AMD EPYC, AMD EPYC 9755, Intel Xeon).", "relaxations with a learned potential, and not DFT, 9 runs (248 atoms): 7 to 16 s each on one shared H100.", "HSE06 relaxation in our DFT code, 6 runs (247 to 248 atoms): 183 to 1,163 s each on 16 vCPUs (AMD EPYC, Intel Xeon, Intel Xeon 6975P-C).", "HSE06 single point with a search for lower states in our DFT code (247 atoms): 29 s on one H200.", "HSE06 relaxation in our DFT code, 6 runs (248 to 495 atoms): 26 to 75 s each on one H100.", "HSE06 single point with a search for lower states in our DFT code, 13 runs (248 atoms): 25 to 82 s each on one H100.", "r²SCAN relaxation in our DFT code, 5 runs (247 to 248 atoms): 11 to 17 s each on one H100.", "r²SCAN single point with a search for lower states in our DFT code, 3 runs (248 atoms): 12 s each on one H100.", "HISS single point with a search for lower states in our DFT code, 5 runs (248 atoms): 42 to 56 s each on one H100.", "HISS single point with a search for lower states in our DFT code (247 atoms): 47 s on one H200.", "TASK single point with a search for lower states in our DFT code, 5 runs (248 atoms): 10 to 34 s each on one H100.", "TASK single point with a search for lower states in our DFT code (247 atoms): 69 s on 16 vCPUs (AMD EPYC).", "HSE06 relaxation in our DFT code (494 atoms): 749 s on 32 vCPUs (AMD EPYC)."]}